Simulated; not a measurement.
{"formula": "CaAg4Ga2", "space_group": "R-3m", "property": "plasma frequency and Fermi velocity", "method": {"name": "r²SCAN", "program": "The DFT code and BoltzTraP2 26.3.1", "known_error": "In our tests on 28 metals, its plasma frequencies missed the measured ones by 13% in the median and were mostly too high, most of all in the magnets Fe and FeSn, at 1.7 and 2.6 times the measured."}, "notes": ["BoltzTraP2 interpolated the bands from 396 irreducible k-points. The sums over the Fermi surface are at 300 K, without spin–orbit coupling. The plasma frequency is Drude's, unscreened. All electrons are taken to have one mean free path λ, which isn't calculated. Correlations that make electrons heavier are left out."], "values": {"plasma_frequency_eV": 5.77, "rms_fermi_velocity_1e5_m_per_s": 8.84, "resistivity_times_mean_free_path_1e-16_ohm_m2": 13.6, "lowest_plasma_frequency_eV": 4.43, "highest_plasma_frequency_eV": 6.34, "resistivity_times_mean_free_path_along_best_axis_1e-16_ohm_m2": 11.7, "resistivity_times_mean_free_path_along_worst_axis_1e-16_ohm_m2": 19.8}, "structure": {"cell": {"a": 4.539, "c": 23.206}, "sites": [["Ca", "3a", 0, 0, 0], ["Ag", "6c", 0, 0, 0.1385], ["Ag", "6c", 0, 0, 0.4259], ["Ga", "6c", 0, 0, 0.2541]], "relaxed_in": "r²SCAN", "starting_structure": "a calculated one from the Alexandria database"}, "ground_state": {"method": "r²SCAN", "program": "dft", "energy_above_hull_meV_per_atom": 98, "magnetic_order": "none"}, "notes_on_the_results": {"notes": ["The plasma frequency is 6.34 eV in the ab plane and 4.43 along c, with a root mean square of 5.77. On their own k-mesh, these sums have 0.32 states per eV and atom at the Fermi level.", "The resistivity times λ is 11.7 × 10⁻¹⁶ Ω m² in the ab plane and 19.8 along c, with a harmonic mean of 13.6.", "The remaining notes are on the crystal's structure and ground state.", "Another structure of this formula, one from Alexandria in space group P4_2/mnm, lies 47 meV per atom below the crystal."]}, "run_times": {"this_property": ["r²SCAN single point with band energies, 2 runs (7 atoms, 392 k-points): 24 s (bands at 58 k-points) and 38 s (bands at 169 k-points) on 4 vCPUs (Intel Xeon).", "r²SCAN single point with band energies, 3 runs (7 atoms, 392 k-points): from 11 s (bands at 396 k-points) to 17 s (bands at 320 k-points) on 16 vCPUs (Intel Xeon), summing to 40 s.", "BoltzTraP2, band interpolation and Boltzmann transport, 3 runs (7 atoms, 5 bands): from 9 s (58 irreducible k-points) to 11 s (396 irreducible k-points) on 4 vCPUs (AMD EPYC), summing to 30 s.", "Together these used 17 vCPU-minutes."]}}